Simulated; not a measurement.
{"formula": "Ca3Ag4Ga2", "space_group": "C2/m", "property": "plasma frequency and Fermi velocity", "method": {"name": "r²SCAN", "program": "The DFT code and BoltzTraP2 26.3.1", "known_error": "In our tests on 28 metals, its plasma frequencies missed the measured ones by 13% in the median and were mostly too high, most of all in the magnets Fe and FeSn, at 1.7 and 2.6 times the measured."}, "notes": ["BoltzTraP2 interpolated the bands from 1990 irreducible k-points. The sums over the Fermi surface are at 300 K, without spin–orbit coupling. The plasma frequency is Drude's, unscreened. All electrons are taken to have one mean free path λ, which isn't calculated. Correlations that make electrons heavier are left out."], "values": {"plasma_frequency_eV": 3.44, "rms_fermi_velocity_1e5_m_per_s": 4.82, "resistivity_times_mean_free_path_1e-16_ohm_m2": 22.4, "lowest_plasma_frequency_eV": 2.57, "highest_plasma_frequency_eV": 4.26, "resistivity_times_mean_free_path_along_best_axis_1e-16_ohm_m2": 14.6, "resistivity_times_mean_free_path_along_worst_axis_1e-16_ohm_m2": 37.4}, "structure": {"cell": {"a": 10.802, "b": 4.65, "c": 8.799, "beta": 112.65}, "sites": [["Ca", "2a", 0, 0, 0], ["Ca", "4i", 0.3556, 0, 0.3134], ["Ag", "4i", 0.0934, 0, 0.4172], ["Ag", "4i", 0.2768, 0, 0.9289], ["Ga", "4i", 0.351, 0, 0.6787]], "relaxed_in": "r²SCAN", "starting_structure": "a calculated one from the Alexandria database"}, "ground_state": {"method": "r²SCAN", "program": "dft", "energy_above_hull_meV_per_atom": 50, "magnetic_order": "none"}, "notes_on_the_results": {"notes": ["The plasma frequency is 4.26 eV along b, 3.29 at 4° from the normal to the ab plane and 2.57 at 4° from a, with a root mean square of 3.44. On their own k-mesh, these sums have 0.44 states per eV and atom at the Fermi level.", "The resistivity times λ is 14.6 × 10⁻¹⁶ Ω m² along b, 25.9 at 4° from the normal to the ab plane and 37.4 at 4° from a, with a harmonic mean of 22.4."]}, "run_times": {"this_property": ["r²SCAN single point with band energies, 8 runs (9 atoms, 240 k-points): from 11 s (bands at 116 k-points) to 28 s (bands at 995 k-points) on 16 vCPUs (AMD EPYC), summing to 2.9 min.", "BoltzTraP2, band interpolation and Boltzmann transport, 4 runs (9 atoms): from 3 s (6 bands, 116 irreducible k-points) to 20 s (7 bands, 1,990 irreducible k-points) on 4 vCPUs (AMD EPYC), summing to 38 s.", "Together these used 49 vCPU-minutes."]}}